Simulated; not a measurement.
{"formula": "SrNiIrAl5", "space_group": "Imm2", "property": "orbital make-up of the electronic states", "method": {"name": "r²SCAN, with Löwdin's projections of the states", "program": "our DFT code", "known_error": "In our tests on 61 crystals, our DFT code and VASP agreed within 0.05 eV on a centre and 1 point on a share nine times in ten, but another choice of orbitals often changes a share by 10 to 60% of itself, and typically moves a centre by 0.1 eV, or by 0.3 for an early metal's d and 0.7 for a metal's p."}, "notes": ["Our DFT code projects the states on free atoms' orbitals, made orthogonal by Löwdin's method, and our own script averages over energy, so counts and shares are approximate.", "A shell's centre is the mean energy of the middle 80% of its filled states, over all its element's atoms, and its marks are the means around their 10% and 90% points. Its count includes its share of the bonds, so a formally empty shell has one too.", "Energies are from the Fermi level, and states are counted down to −12 eV, or −17 for Al 3p. A shell may have gaps between its marks, so its centre is a mean and needn't be a level. Weight in a distant band can pull a mark far out, and the centre too.", "Densities of states are of both spins, and are converged to about 5%, except beside narrow peaks and in dips. Those at the Fermi level are averaged over about 0.1 eV, so beside a steep edge they take in its tail.", "The rest of the states lies in shells that aren't named, such as most elements' outer s, or in no orbital, as between the atoms. Most metals' empty p shells aren't projected on, so their neighbours' counts and shares take in part of that weight.", "The empty d shell of Sr is projected on for the shares, and not for the counts.", "The d shell of Sr is wide enough to take in part of the neighbours' states, so its weight at the Fermi level can be too high.", "These states are calculated without spin–orbit coupling, which would split Ir 5d."], "structure": {"cell": {"a": 4.07, "b": 7.192, "c": 9.96}, "sites": [["Sr", "2a", 0, 0, 0], ["Ni", "2b", 0, 0.5, 0.2359], ["Ir", "2b", 0, 0.5, 0.7723], ["Al", "2b", 0, 0.5, 0.0101], ["Al", "4d", 0, 0.1843, 0.667], ["Al", "4d", 0, 0.1929, 0.3362]], "relaxed_in": "r²SCAN", "starting_structure": "a calculated one from the Open Quantum Materials Database"}, "values": {"filled_shells": {"Ni 3d": {"electrons_per_atom": 8.9, "centre_eV": -2.22, "lower_mark_eV": -3.3, "upper_mark_eV": -1.1}, "Ir 5d": {"electrons_per_atom": 8.3, "centre_eV": -3.26, "lower_mark_eV": -5.0, "upper_mark_eV": -1.4}, "Al 3p": {"electrons_per_atom": 2.3, "centre_eV": -3.3, "lower_mark_eV": -7.3, "upper_mark_eV": -0.6}}, "states_at_the_fermi_level_per_eV_per_atom": 0.39, "mean_states_per_eV_per_atom_in_ranges_from_the_fermi_level": {"−1.5 to 0 eV": 0.54, "−0.3 to 0 eV": 0.39, "0 to 0.3 eV": 0.35, "0 to 1.5 eV": 0.28}, "shares_at_the_fermi_level_percent": {"Al 3p": 51, "Ir 5d": 14, "Sr 4d": 11, "Ni 3d": 11, "the rest": 14}, "states_at_the_fermi_level_per_eV_per_atom_of_its_element": {"Sr 4d": 0.35, "Ni 3d": 0.33, "Ir 5d": 0.43, "Al 3p": 0.31}}, "ground_state": {"method": "r²SCAN", "program": "our DFT code", "energy_above_hull_meV_per_atom": 35, "magnetic_order": "none"}, "notes_on_the_results": {"notes": ["Within 1.5 eV of the Fermi level the density of states, per eV and atom and averaged over about 0.1 eV, is highest (0.69) at −0.80 eV. Within 1.5 eV of the Fermi level it is lowest (0.24) at +0.60 eV."]}, "run_times": {"this_property": ["Our DFT code, r²SCAN single point with density of states, 2 runs (8 atoms, 10×10×10 k-mesh, 19×19×19 k-mesh for the density of states): 61 to 70 s each on 16 vCPUs (AMD EPYC).", "Of these, the runs added for the analysis of the shells (methods run: r²SCAN) used 16 vCPU-minutes.", "Of these, the runs added for the analysis of the Fermi level (methods run: r²SCAN) used 19 vCPU-minutes.", "A calculation may also rest on runs that weren't added for it."]}}